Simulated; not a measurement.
{"formula": "Tl3Ce3US8", "space_group": "R-3m", "property": "Bader charges", "method": {"name": "r²SCAN+rVV10, with Bader's analysis of the density", "program": "our DFT code", "known_error": "In our tests on over 100 crystals, our DFT code's and VASP's mean charges of an element differed by 0.01 e in the median, and by about 0.3 e at most, in perchlorates, where our DFT code's match a calculation with all the electrons."}, "notes": ["A Bader charge is not an oxidation state: in a salt it's usually smaller, and in an alloy it also counts how the atoms share the space.", "Our own script averages the atoms' charges, and gives any maximum of the density on a bond between two like atoms of a non-metal or metalloid to those atoms.", "The values leave out spin–orbit coupling.", "The remaining notes are on the crystal's structure and ground state.", "r²SCAN leaves the 4f electron of trivalent Ce at the Fermi level, which can make an insulator a metal. A partly filled 4f shell has several states in r²SCAN, and a calculation can end in one that is up to 0.1 eV per atom above the lowest.", "A partly filled 5f shell has several states in r²SCAN, and a calculation can end in one that is up to 0.1 eV per atom above the lowest, with another gap and another ranking of the magnetic orders.", "The ground state's moments on uranium are the spins alone, without the orbital moments that spin–orbit coupling brings. The real moments on uranium, and their order, may be quite different, or they may vanish.", "r²SCAN puts the filled 5f levels of uranium too high and the empty ones too low, so the real gap may be much wider than r²SCAN's.", "r²SCAN+rVV10 can choose the wrong magnetic order, or give one to a crystal that really has none."], "caution": "The crystal's structure or ground state is in some doubt; see the notes after the results.", "structure": {"cell": {"a": 8.332, "c": 22.142}, "sites": [["Tl", "9d", 0.5, 0, 0.5], ["Ce", "9e", 0.5, 0, 0], ["U", "3a", 0, 0, 0], ["S", "6c", 0, 0, 0.2648], ["S", "18h", 0.1595, 0.8405, 0.0661]], "relaxed_in": "r²SCAN+rVV10", "starting_structure": "a calculated one from the Alexandria database"}, "values": {"mean_charges_e": {"Tl": 0.62, "Ce": 1.88, "U": 2.12, "S": -1.2}, "mean_basin_volumes_Å3": {"Tl": 32.0, "Ce": 20.6, "U": 19.7, "S": 31.8}}, "ground_state": {"method": "r²SCAN+rVV10", "program": "our DFT code", "energy_above_hull_meV_per_atom": 52, "magnetic_order": "ferromagnetic", "kind_of_order_is_decided_in_this_method": false}, "notes_on_the_results": {"notes": ["The basins leave out 3% of the cell, where the density is under 0.001 electrons per bohr³.", "The remaining notes are on the crystal's structure and ground state.", "The magnetic order is undecided, since no other order was obtained on this structure.", "A distortion to a lower symmetry strains the crystal by up to 0.3% and shifts atoms by up to 0.01 Å, which is averaged out in the structure that is given."]}, "run_times": {"this_property": ["Our DFT code, r²SCAN+rVV10 single point with Bader charges, with its SCF unconverged (15 atoms, 96 k-points, spin-polarised): 3.0 min on 16 vCPUs (Intel Xeon).", "Our DFT code, r²SCAN+rVV10 single point with Bader charges (15 atoms, 96 k-points, spin-polarised): 10 min on 16 vCPUs (Intel Xeon).", "Together these used 3.6 vCPU-hours."]}}